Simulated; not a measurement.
{"formula": "Pd4TlSb2As", "space_group": "Imm2", "property": "plasma frequency and Fermi velocity", "method": {"name": "r²SCAN", "program": "The DFT code and BoltzTraP2 26.3.1", "known_error": "In our tests on 28 metals, its plasma frequencies missed the measured ones by 13% in the median and were mostly too high, most of all in the magnets Fe and FeSn, at 1.7 and 2.6 times the measured."}, "notes": ["BoltzTraP2 interpolated the bands from 560 irreducible k-points. The sums over the Fermi surface are at 300 K, without spin–orbit coupling. The plasma frequency is Drude's, unscreened. All electrons are taken to have one mean free path λ, which isn't calculated. Correlations that make electrons heavier are left out."], "caution": "The crystal's structure or ground state is in some doubt; see the notes after the results.", "values": {"plasma_frequency_eV": 4.78, "rms_fermi_velocity_1e5_m_per_s": 6.62, "resistivity_times_mean_free_path_1e-16_ohm_m2": 15.3, "lowest_plasma_frequency_eV": 4.23, "highest_plasma_frequency_eV": 5.71, "resistivity_times_mean_free_path_along_best_axis_1e-16_ohm_m2": 11.5, "resistivity_times_mean_free_path_along_worst_axis_1e-16_ohm_m2": 19.1}, "structure": {"cell": {"a": 4.01, "b": 11.738, "c": 6.75}, "sites": [["Pd", "4d", 0, 0.1196, 0], ["Pd", "4d", 0, 0.3617, 0.0921], ["Tl", "2a", 0, 0, 0.4], ["Sb", "4d", 0, 0.2798, 0.7121], ["As", "2b", 0, 0.5, 0.3738]], "relaxed_in": "r²SCAN", "starting_structure": "a calculated one, made by putting other elements into a structure from the Materials Project or the Crystallography Open Database and relaxing it with the learned potential PET-OMat"}, "ground_state": {"method": "r²SCAN", "program": "dft", "energy_above_hull_meV_per_atom": 12, "magnetic_order": "none"}, "notes_on_the_results": {"notes": ["The plasma frequency is 5.71 eV along a, 4.25 along c and 4.23 along b, with a root mean square of 4.78. On their own k-mesh, these sums have 0.40 states per eV and atom at the Fermi level.", "The resistivity times λ is 11.5 × 10⁻¹⁶ Ω m² along a, 17.8 along b and 19.1 along c, with a harmonic mean of 15.3.", "The remaining notes are on the crystal's structure and ground state.", "The crystal's relaxation moved far from the starting structure."]}, "run_times": {"this_property": ["r²SCAN single point with band energies (8 atoms, 300 k-points, bands at 93 k-points): 43 s on 4 vCPUs (Intel Xeon).", "r²SCAN single point with band energies, 4 runs (8 atoms, 300 k-points): from 21 s (bands at 221 k-points) to 39 s (bands at 560 k-points) on 16 vCPUs (Intel Xeon), summing to 1.9 min.", "BoltzTraP2, band interpolation and Boltzmann transport, 3 runs (8 atoms): from 5 s (4 bands, 93 irreducible k-points) to 11 s (5 bands, 221 irreducible k-points) on 4 vCPUs (AMD EPYC), summing to 25 s.", "Together these used 35 vCPU-minutes."]}}